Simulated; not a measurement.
{"material": "amorphous SiO₂/largely crystalline HfO₂ with an oxide layer of 75% Rb and 25% Ti", "family": "dipole layers between amorphous silica and largely crystalline hafnia", "design": {"dopant": "Ti", "codopant": "Rb", "share": 75}, "added_cations_1e14_per_cm2": {"Rb": 5.44, "Ti": 1.81}, "method": "Learned potentials made this structure. NEP89 quenched the two films, and PET-MAD relaxed them, and then, with every mass set to 25 u, melted the middle of the stack at 5000 K, held it at 3200 K for 4.5 ps, cooled it to 1400 K in 9 ps and then to 100 K, and relaxed it. r²SCAN at 500 eV (PAW, Γ point, dipole correction) then relaxed it for up to 12 steps, towards 0.12 eV/Å. Atoms tagged 0 stayed where the potentials put them, and those tagged 2 moved as one body. The undoped stacks' and crystalline oxides' values were calculated beforehand in the DFT code, with the same PAW files. A threshold shift is the vacuum step of a blank, which is the same stack with a layer of HfO₂, less this stack's.", "check_against_measurements": "This method missed its check: for six elements, differences between mean shifts were 0.32 V off, where 0.25 was allowed and predicting no change gives 0.44. That supports a large change's direction, and not its size. The other quantities are unchecked. No measured shift was compared for Rb. Measured with Ti alone, in other stacks: about +0.25 V for 1 nm of its oxide (Maeng et al., Applied Physics Letters 96, 082905, 2010).", "limits": "There is no silicon channel, gate metal or fixed charge, and the layer was put at the interface by hand. The potentials have no explicit long-range electrostatics. PET-MAD's energies favour large dipoles more than r²SCAN's do, so it probably exaggerates differences between layers. The slab's free faces can set its gap. The melt's height is fixed by an assumed volume for each oxide, which the added thickness mostly repeats.", "note": "This is one small glass. Its step scatters from glass to glass by 0.6 to 1.2 V, depending on the layer, so only the mean of many is a prediction. A state's shares are as the DFT code divides it among the atoms, and another division would give other shares.", "zero_of_the_shifts": "The blank only adds HfO₂ to HfO₂, which should shift nothing, yet its vacuum step lies 0.26 ± 0.05 V from that of the stack with no layer, for an unknown cause. So the zero of these shifts is unsure by about that much, and those from the blank were mostly more negative than the measured ones.", "threshold_shift_of_all_cells_V": {"mean": -1.564, "standard_error": 0.106, "cells": 126, "mean_from_the_stack_with_no_layer": -1.302}, "r2SCAN": {"vacuum_step_hafnia_less_silica_eV": 1.815, "slab_gap_eV": 2.557, "highest_filled_state_shares": {"O": 0.96, "Si": 0.0, "Hf": 0.04, "Rb": 0.0, "Ti": 0.0}, "lowest_empty_state_shares": {"O": 0.69, "Si": 0.28, "Hf": 0.0, "Rb": 0.03, "Ti": 0.0}, "threshold_shift_V": -3.743, "largest_force_left_eV_per_angstrom": 0.1, "dopants": {"Rb": {"effective_coordination_number": 6.84, "oxygen_bond_angstrom": 2.922, "share_of_its_oxygens_on_Si": 0.59, "share_of_its_oxygens_on_Hf": 0.51}, "Ti": {"effective_coordination_number": 4.19, "oxygen_bond_angstrom": 1.861, "share_of_its_oxygens_on_Si": 0.2, "share_of_its_oxygens_on_Hf": 0.9}}, "Si_O_Si_bridges": 44, "oxygens_on_one_Si": 8, "O_O_bonds": 0}, "structure_from_the_learned_potentials": {"cell_angstrom": [10.5, 10.5, 29.0], "elements": "O O O O Si O O Si Si Si O O Si O O O O Si Si O O O O O Si Si O Si O O O O O Si Si Si O Si Si Si Si O O O O O O Si O O O O O O O O O O Si Si Si O O Si O O Si O O O Si O O O O O Hf O O Hf O O O O Hf O O O O O O O Hf O Hf O Hf O O Hf O O Hf Hf Hf Hf O Hf Hf O O Hf O O Hf O O O O O O Hf Hf O Hf O O O O O Hf Hf Hf O O Hf O Hf O O Hf O O O O Rb Rb O Rb Rb O Rb Ti O O O O Rb Ti", "tags": "101101000001100010010001011001010111111110001101100101011110111010010001211112222122122111112211122211121112211212122121211121121212222212211222111111111111111", "positions_angstrom": [[1.633, 6.462, 10.604], [8.428, 9.501, 7.283], [1.319, 2.292, 9.456], [1.37, 6.564, 13.381], [6.46, 1.243, 5.806], [7.884, 3.796, 11.27], [7.334, 5.438, 5.523], [0.918, 10.482, 6.32], [5.293, 10.36, 8.051], [8.407, 6.592, 5.982], [3.147, 2.494, 5.889], [6.54, 7.598, 15.43], [7.237, 7.716, 11.046], [2.041, 4.934, 5.86], [6.105, 4.55, 7.773], [6.341, 0.931, 7.399], [5.213, 0.147, 9.665], [0.314, 2.493, 8.133], [7.405, 8.448, 7.978], [1.368, 10.195, 9.884], [0.814, 1.424, 7.043], [8.409, 8.034, 5.151], [5.873, 8.886, 7.59], [4.547, 5.258, 9.889], [0.693, 5.272, 6.727], [1.492, 9.877, 12.839], [1.885, 9.84, 14.41], [3.574, 0.929, 5.934], [9.287, 2.164, 8.526], [5.276, 2.704, 9.401], [3.861, 0.274, 7.41], [2.26, 8.66, 12.012], [2.281, 0.068, 5.422], [0.273, 9.383, 9.019], [2.128, 7.035, 12.088], [8.999, 5.038, 11.156], [5.617, 4.809, 12.185], [0.486, 6.368, 9.47], [8.999, 1.154, 9.746], [6.583, 3.537, 12.241], [1.108, 1.134, 10.643], [7.872, 6.982, 7.474], [10.147, 10.115, 5.372], [5.003, 0.852, 5.136], [1.913, 2.075, 16.668], [10.392, 7.877, 9.414], [0.218, 3.897, 7.392], [5.912, 1.517, 10.271], [9.285, 3.705, 14.779], [9.927, 5.966, 5.956], [1.153, 6.205, 7.955], [5.665, 7.277, 10.954], [7.592, 0.254, 5.146], [1.888, 0.846, 12.038], [3.555, 4.084, 7.9], [7.475, 1.184, 10.157], [3.604, 6.371, 12.171], [5.833, 2.12, 11.789], [7.778, 4.305, 14.829], [6.264, 4.364, 6.141], [4.872, 5.936, 11.335], [9.423, 10.188, 9.293], [9.907, 5.195, 9.763], [4.898, 4.13, 8.814], [10.021, 1.455, 10.979], [6.743, 2.852, 5.692], [3.355, 4.049, 6.274], [6.893, 3.327, 13.805], [0.94, 9.397, 7.524], [4.732, 4.597, 5.586], [8.635, 9.6, 5.673], [7.448, 8.478, 9.601], [4.614, 9.554, 22.048], [8.255, 9.565, 14.876], [0.957, 4.673, 15.549], [3.397, 5.839, 18.492], [10.294, 5.612, 14.216], [7.383, 0.808, 23.808], [2.085, 9.552, 21.842], [0.843, 2.554, 23.43], [7.383, 7.81, 23.82], [4.855, 8.528, 17.506], [7.383, 4.303, 23.814], [4.94, 4.308, 23.857], [10.066, 2.599, 19.749], [4.939, 7.802, 23.859], [4.618, 2.556, 22.043], [7.161, 4.17, 16.283], [6.616, 3.069, 18.818], [8.884, 8.158, 20.141], [4.239, 4.313, 20.332], [8.729, 0.852, 20.18], [6.088, 2.555, 23.437], [9.861, 9.554, 22.051], [4.902, 6.202, 19.778], [2.975, 10.126, 17.922], [5.069, 2.37, 19.785], [4.941, 0.807, 23.859], [7.334, 6.063, 21.859], [6.086, 9.554, 23.44], [0.091, 9.008, 16.94], [6.047, 8.115, 19.692], [0.182, 2.872, 16.178], [0.838, 6.055, 23.433], [1.872, 5.693, 19.728], [7.537, 9.709, 19.807], [7.89, 9.117, 17.875], [3.5, 7.804, 22.328], [6.082, 6.055, 23.44], [0.773, 6.916, 18.806], [9.451, 3.105, 17.787], [8.747, 7.806, 22.341], [3.962, 2.425, 18.22], [7.333, 9.556, 21.855], [4.318, 9.458, 19.297], [4.617, 6.056, 22.04], [10.195, 4.308, 23.861], [8.769, 4.232, 20.115], [2.136, 7.808, 23.806], [0.855, 1.262, 19.131], [9.863, 6.058, 22.047], [9.672, 7.889, 18.297], [6.591, 7.615, 17.426], [3.614, 0.804, 20.203], [3.503, 4.306, 22.325], [6.174, 5.788, 18.317], [5.913, 0.338, 19.323], [2.09, 2.557, 21.842], [3.525, 7.718, 20.224], [2.136, 4.302, 23.799], [10.319, 9.695, 15.113], [3.505, 0.805, 22.325], [8.751, 4.307, 22.34], [10.196, 0.806, 23.859], [9.866, 2.558, 22.047], [0.841, 9.552, 23.432], [9.733, 7.522, 14.718], [8.753, 0.806, 22.337], [2.136, 0.802, 23.796], [1.019, 3.986, 19.625], [7.854, 4.495, 18.286], [2.087, 6.061, 21.846], [10.194, 7.803, 23.864], [7.338, 2.56, 21.853], [10.042, 1.139, 15.415], [2.388, 7.478, 16.451], [8.344, 0.969, 13.06], [8.099, 6.364, 11.059], [7.426, 1.192, 16.794], [3.985, 4.199, 16.26], [10.406, 9.722, 12.918], [3.451, 7.698, 8.638], [7.913, 7.906, 14.276], [8.532, 6.432, 17.606], [7.476, 8.46, 12.442], [8.036, 5.757, 14.14], [10.034, 4.912, 12.335], [4.305, 10.25, 15.436], [2.443, 1.303, 18.283]]}, "structure_after_r2SCAN": {"cell_angstrom": [10.5, 10.5, 29.0], "elements": "O O O O Si O O Si Si Si O O Si O O O O Si Si O O O O O Si Si O Si O O O O O Si Si Si O Si Si Si Si O O O O O O Si O O O O O O O O O O Si Si Si O O Si O O Si O O O Si O O O O O Hf O O Hf O O O O Hf O O O O O O O Hf O Hf O Hf O O Hf O O Hf Hf Hf Hf O Hf Hf O O Hf O O Hf O O O O O O Hf Hf O Hf O O O O O Hf Hf Hf O O Hf O Hf O O Hf O O O O Rb Rb O Rb Rb O Rb Ti O O O O Rb Ti", "tags": "101101000001100010010001011001010111111110001101100101011110111010010001211112222122122111112211122211121112211212122121211121121212222212211222111111111111111", "positions_angstrom": [[1.629, 6.468, 10.609], [8.428, 9.501, 7.283], [1.335, 2.298, 9.434], [1.41, 6.618, 13.388], [6.46, 1.243, 5.806], [7.926, 3.796, 11.292], [7.334, 5.438, 5.523], [0.918, 10.482, 6.32], [5.293, 10.36, 8.051], [8.407, 6.592, 5.982], [3.147, 2.494, 5.889], [6.674, 7.654, 15.471], [7.276, 7.729, 11.056], [2.041, 4.934, 5.86], [6.105, 4.55, 7.773], [6.341, 0.931, 7.399], [5.212, 0.16, 9.666], [0.314, 2.493, 8.133], [7.405, 8.448, 7.978], [1.363, 10.2, 9.857], [0.814, 1.424, 7.043], [8.409, 8.034, 5.151], [5.873, 8.886, 7.59], [4.583, 5.282, 9.87], [0.693, 5.272, 6.727], [1.572, 9.898, 12.788], [1.986, 9.874, 14.344], [3.574, 0.929, 5.934], [9.287, 2.164, 8.526], [5.267, 2.705, 9.413], [3.861, 0.274, 7.41], [2.321, 8.667, 11.938], [2.281, 0.068, 5.422], [0.255, 9.382, 9.014], [2.15, 7.044, 12.085], [9.028, 5.053, 11.17], [5.641, 4.804, 12.168], [0.494, 6.362, 9.47], [9.006, 1.161, 9.755], [6.624, 3.551, 12.268], [1.13, 1.142, 10.624], [7.872, 6.982, 7.474], [10.147, 10.115, 5.372], [5.003, 0.852, 5.136], [2.033, 2.208, 16.698], [10.398, 7.874, 9.402], [0.218, 3.897, 7.392], [5.924, 1.532, 10.291], [9.326, 3.758, 14.792], [9.927, 5.966, 5.956], [1.153, 6.205, 7.955], [5.696, 7.294, 10.978], [7.592, 0.254, 5.146], [1.982, 0.869, 11.968], [3.555, 4.084, 7.9], [7.478, 1.187, 10.144], [3.624, 6.376, 12.124], [5.867, 2.133, 11.806], [7.829, 4.382, 14.833], [6.264, 4.364, 6.141], [4.912, 5.939, 11.324], [9.416, 10.194, 9.29], [9.919, 5.185, 9.755], [4.898, 4.13, 8.814], [10.048, 1.471, 10.962], [6.743, 2.852, 5.692], [3.355, 4.049, 6.274], [6.92, 3.37, 13.835], [0.94, 9.397, 7.524], [4.732, 4.597, 5.586], [8.635, 9.6, 5.673], [7.452, 8.482, 9.592], [4.737, 9.787, 22.047], [8.364, 9.656, 14.852], [1.01, 4.755, 15.544], [3.562, 6.11, 18.474], [10.334, 5.665, 14.23], [7.506, 1.04, 23.807], [2.208, 9.785, 21.841], [0.966, 2.787, 23.429], [7.505, 8.043, 23.819], [5.101, 9.016, 17.425], [7.505, 4.536, 23.813], [5.062, 4.541, 23.856], [10.191, 2.842, 19.776], [5.062, 8.035, 23.858], [4.741, 2.789, 22.042], [7.218, 4.319, 16.288], [6.718, 3.328, 18.845], [9.018, 8.374, 20.145], [4.307, 4.538, 20.31], [8.866, 1.089, 20.173], [6.21, 2.788, 23.436], [9.984, 9.786, 22.05], [5.048, 6.422, 19.797], [2.995, 10.286, 18.015], [5.175, 2.604, 19.785], [5.064, 1.04, 23.858], [7.457, 6.296, 21.858], [6.209, 9.787, 23.439], [0.244, 9.134, 16.893], [6.18, 8.338, 19.626], [0.289, 2.96, 16.215], [0.96, 6.288, 23.432], [2.035, 5.899, 19.722], [7.705, 9.959, 19.822], [8.072, 9.352, 17.884], [3.622, 8.037, 22.327], [6.205, 6.288, 23.439], [0.916, 7.085, 18.78], [9.544, 3.279, 17.789], [8.87, 8.039, 22.34], [4.124, 2.565, 18.173], [7.455, 9.789, 21.854], [4.471, 9.703, 19.296], [4.739, 6.289, 22.039], [10.318, 4.541, 23.86], [8.904, 4.476, 20.093], [2.259, 8.04, 23.805], [0.919, 1.457, 19.134], [9.986, 6.291, 22.046], [9.813, 8.075, 18.315], [6.722, 7.891, 17.473], [3.705, 1.039, 20.182], [3.625, 4.538, 22.324], [6.314, 6.039, 18.323], [6.057, 0.586, 19.395], [2.212, 2.79, 21.841], [3.693, 7.958, 20.213], [2.259, 4.534, 23.798], [10.412, 9.776, 15.099], [3.627, 1.038, 22.324], [8.873, 4.54, 22.339], [10.319, 1.039, 23.858], [9.988, 2.791, 22.046], [0.964, 9.785, 23.431], [9.793, 7.578, 14.72], [8.876, 1.039, 22.336], [2.259, 1.035, 23.795], [1.176, 4.196, 19.567], [7.978, 4.712, 18.285], [2.209, 6.294, 21.845], [10.316, 8.036, 23.863], [7.461, 2.793, 21.852], [10.188, 1.226, 15.392], [2.63, 7.789, 16.476], [8.491, 1.124, 13.137], [8.107, 6.358, 11.015], [7.467, 1.374, 16.843], [4.128, 4.467, 16.343], [10.488, 9.777, 12.833], [3.434, 8.112, 9.194], [7.987, 7.983, 14.298], [8.676, 6.641, 17.619], [7.554, 8.496, 12.416], [8.085, 5.8, 14.079], [10.086, 4.954, 12.326], [4.107, 11.011, 15.568], [2.546, 1.48, 18.381]]}, "run_times": ["melt and quench of 2 cells with the learned potential PET-MAD, 64 runs (159 atoms): 2,963 to 5,869 s each on 4 vCPUs (AMD EPYC, Intel Xeon).", "r²SCAN relaxation, 126 runs (159 atoms): 98 to 1,283 s each on 16 vCPUs (AMD EPYC, Intel Xeon).", "HSE06 single point, 4 runs (159 atoms): 597 to 708 s each on 16 vCPUs (AMD EPYC)."]}